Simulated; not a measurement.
{"material": "amorphous SiO₂/largely crystalline HfO₂ with an oxide layer of 75% La and 25% Lu", "family": "dipole layers between amorphous silica and largely crystalline hafnia", "design": {"dopant": "Lu", "codopant": "La", "share": 75}, "added_cations_1e14_per_cm2": {"La": 5.44, "Lu": 1.81}, "method": "Learned potentials made this structure. NEP89 quenched the two films, and PET-MAD relaxed them, and then, with every mass set to 25 u, melted the middle of the stack at 5000 K, held it at 3200 K for 4.5 ps, cooled it to 1400 K in 9 ps and then to 100 K, and relaxed it. r²SCAN at 500 eV (PAW, Γ point, dipole correction) then relaxed it for up to 12 steps, towards 0.12 eV/Å. Atoms tagged 0 stayed where the potentials put them, and those tagged 2 moved as one body. The undoped stacks' and crystalline oxides' values were calculated beforehand in the DFT code, with the same PAW files. A threshold shift is the vacuum step of a blank, which is the same stack with a layer of HfO₂, less this stack's.", "check_against_measurements": "This method missed its check: for six elements, differences between mean shifts were 0.32 V off, where 0.25 was allowed and predicting no change gives 0.44. That supports a large change's direction, and not its size. The other quantities are unchecked. No measured shift was compared for Lu.", "limits": "There is no silicon channel, gate metal or fixed charge, and the layer was put at the interface by hand. The potentials have no explicit long-range electrostatics. PET-MAD's energies favour large dipoles more than r²SCAN's do, so it probably exaggerates differences between layers. The slab's free faces can set its gap. The melt's height is fixed by an assumed volume for each oxide, which the added thickness mostly repeats.", "note": "This is one small glass. Its step scatters from glass to glass by 0.6 to 1.2 V, depending on the layer, so only the mean of many is a prediction. A state's shares are as the DFT code divides it among the atoms, and another division would give other shares.", "zero_of_the_shifts": "The blank only adds HfO₂ to HfO₂, which should shift nothing, yet its vacuum step lies 0.26 ± 0.05 V from that of the stack with no layer, for an unknown cause. So the zero of these shifts is unsure by about that much, and those from the blank were mostly more negative than the measured ones.", "threshold_shift_of_all_cells_V": {"mean": -0.518, "standard_error": 0.065, "cells": 128, "mean_from_the_stack_with_no_layer": -0.254}, "r2SCAN": {"vacuum_step_hafnia_less_silica_eV": -0.517, "slab_gap_eV": 4.153, "highest_filled_state_shares": {"Si": 0.0, "O": 0.95, "Hf": 0.05, "La": 0.0, "Lu": 0.0}, "lowest_empty_state_shares": {"Si": 0.02, "O": 0.5, "Hf": 0.14, "La": 0.29, "Lu": 0.06}, "threshold_shift_V": -1.011, "largest_force_left_eV_per_angstrom": 0.119, "dopants": {"La": {"effective_coordination_number": 4.74, "oxygen_bond_angstrom": 2.386, "share_of_its_oxygens_on_Si": 0.45, "share_of_its_oxygens_on_Hf": 0.5}, "Lu": {"effective_coordination_number": 5.71, "oxygen_bond_angstrom": 2.195, "share_of_its_oxygens_on_Si": 0.08, "share_of_its_oxygens_on_Hf": 0.92}}, "Si_O_Si_bridges": 43, "oxygens_on_one_Si": 10, "O_O_bonds": 0}, "structure_from_the_learned_potentials": {"cell_angstrom": [10.5, 10.5, 30.0], "elements": "Si O O O O O O O O O Si O Si O O Si Si Si O O O O Si O O O O O Si O O Si O O O Si Si O O O O O O O O Si O Si O O Si Si Si O Si Si Si Si O O Si O O Si O O O Si O O Si O O O Hf Hf Hf O O Hf Hf O O O O Hf O O O Hf O O Hf O O O Hf O O Hf Hf Hf O Hf O O O O Hf O Hf O O O Hf Hf O O O O Hf O Hf O Hf O O O O Hf O O O O O O O Hf O O O O Hf Hf O O La La O O La O O O O O Lu O Lu La La La O O", "tags": "10111111100010110000100100100100111111000100100010111111100011001100011121121111111122221112121212122121122122222111212221212212122211211121122211111111111111111111", "positions_angstrom": [[6.921, 4.203, 11.741], [1.604, 3.578, 8.898], [9.176, 1.614, 9.713], [10.459, 3.349, 11.042], [7.876, 5.433, 12.08], [8.02, 9.861, 10.293], [6.763, 10.382, 12.788], [5.887, 4.653, 10.548], [5.472, 9.271, 10.825], [5.848, 6.997, 9.261], [1.526, 3.075, 7.365], [8.261, 9.441, 5.634], [9.293, 2.265, 11.165], [1.726, 1.472, 7.3], [2.182, 7.344, 12.43], [7.696, 6.21, 15.314], [8.939, 3.014, 6.28], [4.393, 4.19, 7.307], [9.164, 0.213, 7.757], [5.529, 4.785, 6.249], [4.206, 1.067, 10.803], [5.599, 0.946, 6.463], [9.341, 0.075, 6.139], [0.239, 9.668, 13.53], [7.541, 5.536, 7.818], [2.897, 3.779, 6.702], [4.01, 1.88, 13.376], [0.413, 10.182, 5.878], [8.28, 0.438, 9.078], [7.151, 6.321, 16.882], [4.138, 5.215, 8.54], [7.196, 8.347, 6.266], [1.522, 5.238, 10.969], [9.861, 7.096, 12.243], [0.438, 9.757, 10.696], [0.497, 0.001, 12.17], [1.525, 9.06, 9.698], [6.053, 3.84, 13.052], [1.435, 9.415, 8.118], [3.192, 10.084, 6.229], [8.231, 4.339, 5.577], [9.802, 1.153, 12.248], [5.116, 2.912, 8.003], [6.744, 0.899, 8.792], [8.465, 6.795, 9.94], [7.1, 5.345, 6.259], [7.702, 2.66, 7.304], [7.386, 6.855, 8.762], [2.963, 9.374, 10.355], [7.171, 6.848, 5.578], [1.431, 3.722, 10.504], [4.946, 5.77, 9.816], [3.235, 1.662, 12.005], [7.841, 2.902, 11.489], [4.346, 10.142, 10.065], [8.459, 6.854, 11.57], [6.96, 9.477, 11.494], [1.708, 10.411, 6.861], [7.702, 8.119, 7.796], [9.097, 1.572, 5.488], [5.436, 4.69, 14.287], [3.956, 5.284, 14.044], [4.488, 10.1, 8.458], [6.295, 1.896, 7.601], [1.482, 7.449, 9.794], [1.95, 0.69, 12.271], [5.653, 8.899, 6.284], [4.717, 10.113, 6.849], [10.487, 3.394, 6.791], [2.613, 2.987, 11.299], [2.222, 6.646, 10.983], [3.877, 6.427, 10.854], [4.783, 6.052, 24.511], [9.507, 9.735, 17.131], [2.507, 4.24, 20.407], [6.221, 9.555, 22.985], [10.42, 2.706, 19.002], [6.422, 2.63, 20.868], [6.533, 6.15, 20.625], [7.547, 0.779, 20.394], [2.518, 7.724, 16.893], [8.95, 9.845, 19.965], [1.159, 2.555, 20.812], [9.037, 6.107, 20.706], [2.341, 6.054, 24.46], [0.971, 2.554, 22.979], [10.033, 9.553, 24.511], [5.107, 0.804, 22.694], [1.256, 5.824, 20.855], [5.05, 2.769, 19.146], [1.566, 2.071, 15.727], [10.356, 7.804, 22.697], [5.283, 9.743, 17.94], [5.108, 7.802, 22.698], [6.547, 9.551, 20.918], [10.357, 4.304, 22.695], [0.259, 9.335, 18.783], [2.341, 2.554, 24.453], [6.269, 1.006, 18.755], [8.887, 4.302, 24.088], [6.224, 2.553, 22.99], [7.838, 4.366, 20.374], [10.033, 6.053, 24.511], [7.91, 7.952, 20.409], [8.861, 2.421, 20.235], [5.107, 4.302, 22.697], [2.382, 0.801, 22.498], [3.662, 0.052, 19.037], [0.972, 6.054, 22.985], [2.341, 9.557, 24.458], [3.635, 4.301, 24.086], [7.592, 2.556, 24.467], [7.635, 4.299, 22.504], [1.162, 9.667, 20.697], [0.039, 6.02, 19.305], [8.078, 8.365, 17.082], [7.634, 0.809, 22.504], [1.055, 0.936, 18.768], [7.634, 7.803, 22.503], [4.782, 9.552, 24.509], [3.635, 0.802, 24.083], [1.277, 7.524, 18.611], [6.221, 6.052, 22.987], [8.597, 7.571, 15.223], [3.636, 7.802, 24.087], [7.592, 9.557, 24.458], [5.474, 3.749, 15.587], [2.385, 4.305, 22.499], [6.728, 8.202, 18.73], [8.886, 7.803, 24.087], [10.035, 2.552, 24.508], [10.356, 0.803, 22.693], [4.38, 10.499, 16.352], [1.537, 9.474, 17.029], [4.782, 2.551, 24.512], [9.216, 4.488, 18.764], [6.299, 6.138, 14.415], [2.354, 0.771, 20.398], [7.592, 6.054, 24.46], [9.656, 2.209, 17.282], [2.956, 8.109, 14.941], [2.384, 7.803, 22.503], [0.972, 9.554, 22.983], [8.887, 0.803, 24.088], [1.265, 4.27, 18.756], [4.098, 4.815, 19.357], [2.78, 3.959, 15.9], [0.492, 7.416, 14.104], [8.582, 4.914, 15.106], [3.652, 2.463, 20.516], [5.865, 1.028, 14.577], [6.713, 9.595, 16.468], [3.805, 2.63, 17.585], [1.708, 6.044, 16.175], [9.294, 7.663, 18.749], [4.314, 7.793, 17.785], [2.627, 0.843, 17.099], [7.324, 7.96, 11.998], [5.618, 6.217, 18.65], [7.83, 3.479, 16.716], [4.295, 7.559, 13.363], [9.978, 0.834, 15.391], [6.555, 4.149, 18.736], [7.916, 1.741, 15.197]]}, "structure_after_r2SCAN": {"cell_angstrom": [10.5, 10.5, 30.0], "elements": "Si O O O O O O O O O Si O Si O O Si Si Si O O O O Si O O O O O Si O O Si O O O Si Si O O O O O O O O Si O Si O O Si Si Si O Si Si Si Si O O Si O O Si O O O Si O O Si O O O Hf Hf Hf O O Hf Hf O O O O Hf O O O Hf O O Hf O O O Hf O O Hf Hf Hf O Hf O O O O Hf O Hf O O O Hf Hf O O O O Hf O Hf O Hf O O O O Hf O O O O O O O Hf O O O O Hf Hf O O La La O O La O O O O O Lu O Lu La La La O O", "tags": "10111111100010110000100100100100111111000100100010111111100011001100011121121111111122221112121212122121122122222111212221212212122211211121122211111111111111111111", "positions_angstrom": [[6.944, 4.291, 11.755], [1.604, 3.578, 8.898], [9.12, 1.655, 9.71], [10.44, 3.398, 11.005], [7.997, 5.456, 11.992], [8.052, 9.837, 10.254], [6.902, 10.41, 12.765], [5.886, 4.687, 10.563], [5.466, 9.389, 10.875], [5.848, 6.997, 9.261], [1.526, 3.075, 7.365], [8.261, 9.441, 5.634], [9.262, 2.33, 11.148], [1.726, 1.472, 7.3], [2.189, 7.41, 12.41], [7.868, 6.845, 15.079], [8.939, 3.014, 6.28], [4.393, 4.19, 7.307], [9.164, 0.213, 7.757], [5.529, 4.785, 6.249], [4.15, 1.187, 10.604], [5.599, 0.946, 6.463], [9.341, 0.075, 6.139], [0.352, 9.855, 13.514], [7.541, 5.536, 7.818], [2.897, 3.779, 6.702], [4.224, 1.867, 13.168], [0.413, 10.182, 5.878], [8.28, 0.438, 9.078], [7.357, 6.934, 16.64], [4.138, 5.215, 8.54], [7.196, 8.347, 6.266], [1.453, 5.306, 10.94], [9.878, 7.268, 12.159], [0.468, 9.858, 10.668], [0.549, 0.122, 12.124], [1.54, 9.098, 9.703], [6.097, 4.108, 13.121], [1.435, 9.415, 8.118], [3.192, 10.084, 6.229], [8.231, 4.339, 5.577], [9.819, 1.239, 12.225], [5.116, 2.912, 8.003], [6.744, 0.899, 8.792], [8.514, 6.815, 9.88], [7.1, 5.345, 6.259], [7.702, 2.66, 7.304], [7.386, 6.855, 8.762], [2.986, 9.395, 10.376], [7.171, 6.848, 5.578], [1.419, 3.786, 10.496], [4.933, 5.781, 9.817], [3.299, 1.774, 11.894], [7.8, 2.932, 11.532], [4.34, 10.2, 10.045], [8.503, 6.909, 11.504], [7.006, 9.506, 11.471], [1.708, 10.411, 6.861], [7.702, 8.119, 7.796], [9.097, 1.572, 5.488], [5.587, 5.128, 14.295], [4.093, 5.685, 14.08], [4.488, 10.1, 8.458], [6.295, 1.896, 7.601], [1.477, 7.497, 9.789], [1.981, 0.855, 12.182], [5.653, 8.899, 6.284], [4.717, 10.113, 6.849], [10.487, 3.394, 6.791], [2.651, 3.141, 11.299], [2.2, 6.687, 10.984], [3.848, 6.454, 10.818], [5.069, 6.712, 24.216], [9.711, 10.391, 16.887], [2.785, 4.864, 20.117], [6.508, 10.215, 22.69], [10.695, 3.335, 18.72], [6.703, 3.28, 20.583], [6.814, 6.787, 20.339], [7.802, 1.424, 20.108], [2.709, 8.402, 16.7], [9.198, 10.479, 19.69], [1.439, 3.222, 20.515], [9.334, 6.755, 20.39], [2.627, 6.714, 24.165], [1.258, 3.214, 22.684], [10.32, 10.214, 24.216], [5.393, 1.465, 22.398], [1.53, 6.438, 20.538], [5.34, 3.403, 18.877], [1.811, 2.746, 15.517], [10.642, 8.464, 22.402], [5.503, 10.32, 17.752], [5.394, 8.463, 22.403], [6.806, 10.202, 20.621], [10.643, 4.965, 22.4], [0.487, 10.013, 18.551], [2.627, 3.214, 24.158], [6.503, 1.643, 18.493], [9.174, 4.962, 23.793], [6.511, 3.214, 22.694], [8.138, 5.01, 20.08], [10.32, 6.713, 24.216], [8.175, 8.577, 20.121], [9.138, 3.052, 19.943], [5.393, 4.962, 22.402], [2.669, 1.461, 22.202], [3.91, 0.604, 18.811], [1.259, 6.714, 22.69], [2.628, 10.217, 24.163], [3.921, 4.961, 23.79], [7.878, 3.216, 24.172], [7.921, 4.959, 22.209], [1.404, 10.363, 20.452], [0.338, 6.684, 18.977], [8.302, 9.021, 16.824], [7.921, 1.469, 22.209], [1.334, 1.572, 18.496], [7.92, 8.463, 22.208], [5.068, 10.213, 24.214], [3.921, 1.462, 23.788], [1.56, 8.269, 18.481], [6.508, 6.712, 22.692], [8.616, 8.285, 14.92], [3.922, 8.462, 23.792], [7.878, 10.217, 24.163], [5.748, 4.357, 15.681], [2.671, 4.965, 22.204], [6.968, 8.823, 18.464], [9.173, 8.463, 23.792], [10.322, 3.212, 24.213], [10.642, 1.463, 22.398], [4.595, 10.996, 16.134], [1.714, 10.119, 16.74], [5.069, 3.211, 24.216], [9.523, 5.114, 18.477], [6.487, 6.548, 14.209], [2.636, 1.422, 20.12], [7.878, 6.715, 24.165], [9.919, 2.804, 17.023], [3.124, 8.562, 14.747], [2.671, 8.463, 22.208], [1.258, 10.214, 22.688], [9.174, 1.463, 23.793], [1.581, 4.877, 18.423], [4.351, 5.433, 19.007], [2.862, 4.668, 16.042], [0.48, 7.607, 14.074], [8.986, 5.716, 14.906], [3.952, 3.109, 20.265], [6.157, 1.373, 14.404], [6.965, 10.299, 16.285], [3.964, 3.162, 17.45], [1.658, 6.751, 16.19], [9.546, 8.299, 18.439], [4.538, 8.384, 17.537], [2.867, 1.432, 16.799], [7.29, 7.954, 11.888], [5.882, 6.825, 18.354], [8.155, 4.112, 16.432], [4.356, 7.916, 13.138], [10.244, 1.391, 15.136], [6.86, 4.772, 18.461], [8.198, 2.352, 14.914]]}, "run_times": ["melt and quench of 2 cells with the learned potential PET-MAD, 64 runs (164 atoms): 2,238 to 6,788 s each on 4 vCPUs (AMD EPYC, Intel Xeon).", "r²SCAN relaxation, 128 runs (164 atoms): 142 to 1,430 s each on 16 vCPUs (AMD EPYC, Intel Xeon).", "HSE06 single point, 4 runs (164 atoms): 454 to 847 s each on 16 vCPUs (AMD EPYC, Intel Xeon)."]}